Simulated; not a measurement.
{"formula": "Cs4Ge(P2Se6)2", "space_group": "Pca2_1", "property": "relaxed structure and ground state", "method": {"name": "r²SCAN", "program": "dft", "in_general": "The crystal is relaxed with density functional theory in a plane-wave PAW code, using r²SCAN, a meta-GGA functional, with spin. DFT starts from a learned potential's guess (PET-MAD or PET-OMat) where that lies near the starting structure, and from the starting structure too where the guess goes far. A few collinear magnetic orders are tried wherever a moment survives, and the relaxation keeps the starting symmetry unless such an order lowers it. All this is at 0 K, for perfectly ordered crystals, without zero-point energy, spin–orbit coupling, a Hubbard U or long-range dispersion forces."}, "values": {"volume_Å3_per_atom": 34.0, "density_g_per_cm3": 3.9, "formation_energy_eV_per_atom": -0.696, "cohesive_energy_eV_per_atom": 3.1, "band_gap_eV": 1.75, "least_direct_gap_eV": 1.75, "magnetic_order": "none"}, "structure": {"cell": {"a": 14.762, "b": 7.733, "c": 25.021}, "sites": [["Cs", "4a", 0.0377, 0.2245, 0], ["Cs", "4a", 0.1255, 0.2841, 0.3938], ["Cs", "4a", 0.1725, 0.6949, 0.1234], ["Cs", "4a", 0.1764, 0.7098, 0.7667], ["Ge", "4a", 0.0763, 0.167, 0.6917], ["P", "4a", 0.047, 0.7346, 0.3021], ["P", "4a", 0.0949, 0.2176, 0.8361], ["P", "4a", 0.1045, 0.339, 0.5586], ["P", "4a", 0.2034, 0.1211, 0.5775], ["Se", "4a", 0.013, 0.7517, 0.017], ["Se", "4a", 0.0528, 0.9458, 0.2367], ["Se", "4a", 0.058, 0.4888, 0.2627], ["Se", "4a", 0.0654, 0.4334, 0.6437], ["Se", "4a", 0.1068, 0.9464, 0.6284], ["Se", "4a", 0.0992, 0.9742, 0.8758], ["Se", "4a", 0.1303, 0.4427, 0.8812], ["Se", "4a", 0.1409, 0.7943, 0.3637], ["Se", "4a", 0.1893, 0.208, 0.1285], ["Se", "4a", 0.1793, 0.5423, 0.5215], ["Se", "4a", 0.1866, 0.2157, 0.7595], ["Se", "4a", 0.2346, 0.9933, 0.5049]], "relaxed_in": "r²SCAN", "starting_structure": "a measured one from the Crystallography Open Database", "before_relaxation": {"space_group": "Pca2_1", "cell": {"a": 14.327, "b": 7.62, "c": 24.63}, "sites": [["Cs", "4a", 0.0363, 0.2344, 0], ["Cs", "4a", 0.1244, 0.2697, 0.3919], ["Cs", "4a", 0.1746, 0.6824, 0.1248], ["Cs", "4a", 0.1786, 0.7171, 0.7658], ["Ge", "4a", 0.0769, 0.171, 0.6918], ["P", "4a", 0.0463, 0.7279, 0.3031], ["P", "4a", 0.0986, 0.227, 0.8364], ["P", "4a", 0.107, 0.3333, 0.557], ["P", "4a", 0.2048, 0.1121, 0.5775], ["Se", "4a", 0.016, 0.7567, 0.0166], ["Se", "4a", 0.0549, 0.942, 0.2383], ["Se", "4a", 0.0585, 0.4813, 0.2611], ["Se", "4a", 0.0685, 0.4373, 0.6419], ["Se", "4a", 0.1035, 0.9426, 0.6289], ["Se", "4a", 0.1048, 0.9812, 0.8769], ["Se", "4a", 0.1333, 0.4567, 0.8819], ["Se", "4a", 0.1405, 0.7816, 0.3674], ["Se", "4a", 0.1859, 0.1972, 0.1306], ["Se", "4a", 0.1874, 0.5293, 0.5173], ["Se", "4a", 0.1914, 0.2223, 0.7592], ["Se", "4a", 0.2369, 0.982, 0.5041]]}}, "measured": ["The calculation began from the structure of COD 4119043 (Morris et al., Journal of the American Chemical Society, 2012, doi:10.1021/ja309386e)."], "notes_on_the_results": {"notes": ["Relaxed Cs₄Ge(P₂Se₆)₂: space group Pca2_1, 84 atoms in the primitive cell, 34.00 Å³ per atom, 3.90 g/cm³", "Neighbours: Cs1 and Cs2 have 10 Se at 3.68 to 4.39 Å [more Se from 4.72 Å]. Cs3 has 10 Se at 3.56 to 4.39 Å, 1 Ge at 4.19 Å and 1 Cs at 4.22 Å [1 more Se at 4.97 Å]. Cs4 has 11 Se at 3.60 to 4.46 Å, 1 Cs at 4.22 Å and 1 Ge at 4.27 Å. Ge has 4 Se (1 at 2.37, 2 at 2.38 and 1 at 2.39 Å) [GeSe₄ tetrahedron, angles 102 to 120°]. P1, P2, P3 and P4 have 3 Se at 2.12 to 2.35 Å and 1 P at 2.28 to 2.29 Å. Se1, Se8 and Se12 have 1 P at 2.12 to 2.14 Å and 4 Cs at 3.58 to 4.36 Å. Se2 has 1 P at 2.31 Å, 1 Ge at 2.38 Å (P–Se–Ge 93°) and 3 Cs (1 at 3.86, 1 at 4.37 and 1 at 4.46 Å). Se3 has 1 P at 2.15 Å and 4 Cs at 3.78 to 4.28 Å. Se4, Se5 and Se11 have 1 P at 2.32 to 2.35 Å, 1 Ge at 2.37 to 2.39 Å (P–Se–Ge 94 to 101°) and 3 Cs at 3.68 to 4.39 Å. Se6, Se9 and Se10 have 1 P at 2.13 to 2.14 Å and 3 Cs at 3.56 to 3.98 Å. Se7 has 1 P at 2.14 Å and 4 Cs (3 at 3.60 to 3.82 and 1 at 4.34 Å). The shortest Cs–P distance is 3.94 Å.", "Formation energy: −0.696 eV per atom, from bcc Cs (space group Im-3m), Ge (space group Fd-3m), black P (space group Cmce; measured enthalpies usually start from red P or else from white P, which lies higher) and trigonal Se (space group P3_121).", "Magnetism: no moments survive from a start with parallel spins.", "Band gap (r²SCAN): 1.75 eV, direct, at Γ."]}, "run_times": {"this_calculation": ["The learned potential PET-MAD, first guess at the structure, which DFT may not use (84 atoms): 18 s on 4 vCPUs (Intel Xeon).", "r²SCAN single point, 2 runs (84 atoms): 79 s (16 k-points) and 84 s (6 k-points, spin-polarised) on 16 vCPUs (AMD EPYC).", "r²SCAN relaxation (84 atoms, 6 k-points, 8 steps): 2.6 min on 16 vCPUs (AMD EPYC).", "r²SCAN single point with band energies, 2 runs (84 atoms, 6 k-points): 2.9 min (bands at 15 k-points) and 8.2 min (bands at 48 k-points) on 16 vCPUs.", "Together these used 4.4 vCPU-hours."]}}